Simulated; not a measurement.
{"formula": "LaNiCuGa", "space_group": "R3m", "property": "plasma frequency and Fermi velocity", "method": {"name": "r²SCAN", "program": "The DFT code and BoltzTraP2 26.3.1", "known_error": "In our tests on 28 metals, its plasma frequencies missed the measured ones by 13% in the median and were mostly too high, most of all in the magnets Fe and FeSn, at 1.7 and 2.6 times the measured."}, "notes": ["BoltzTraP2 interpolated the bands from 299 irreducible k-points. The sums over the Fermi surface are at 300 K, without spin–orbit coupling. The plasma frequency is Drude's, unscreened. All electrons are taken to have one mean free path λ, which isn't calculated. Correlations that make electrons heavier are left out."], "values": {"plasma_frequency_eV": 4.54, "rms_fermi_velocity_1e5_m_per_s": 4.83, "resistivity_times_mean_free_path_1e-16_ohm_m2": 13.0, "lowest_plasma_frequency_eV": 2.93, "highest_plasma_frequency_eV": 5.16, "resistivity_times_mean_free_path_along_best_axis_1e-16_ohm_m2": 10.3, "resistivity_times_mean_free_path_along_worst_axis_1e-16_ohm_m2": 27.6}, "structure": {"cell": {"a": 4.219, "c": 14.728}, "sites": [["La", "3a", 0, 0, 0], ["Ni", "3a", 0, 0, 0.1905], ["Cu", "3a", 0, 0, 0.8035], ["Ga", "3a", 0, 0, 0.5126]], "relaxed_in": "r²SCAN", "starting_structure": "a calculated one from the Alexandria database"}, "ground_state": {"method": "r²SCAN", "program": "dft", "energy_above_hull_meV_per_atom": 42, "magnetic_order": "none"}, "notes_on_the_results": {"notes": ["The plasma frequency is 5.16 eV in the ab plane and 2.93 along c, with a root mean square of 4.54. On their own k-mesh, these sums have 0.64 states per eV and atom at the Fermi level.", "The resistivity times λ is 10.3 × 10⁻¹⁶ Ω m² in the ab plane and 27.6 along c, with a harmonic mean of 13.0."]}, "run_times": {"this_property": ["r²SCAN single point with band energies, 3 runs (4 atoms, 675 k-points): from 15 s (bands at 146 k-points) to 21 s (bands at 299 k-points) on 4 vCPUs (AMD EPYC), summing to 55 s.", "BoltzTraP2, band interpolation and Boltzmann transport, 2 runs (4 atoms, 3 bands): 7 s (299 irreducible k-points) and 8 s (146 irreducible k-points) on 4 vCPUs (Intel Xeon).", "Together these used 4.7 vCPU-minutes."]}}